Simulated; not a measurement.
{"formula": "Li6NiCo(CO3)2(PO4)2", "space_group": "Pm", "property": "electric field gradients and quadrupole couplings", "method": {"name": "r²SCAN+U (U = 2.4 eV on Ni and 2.3 eV on Co)", "program": "our DFT code", "known_error": "In our tests on 74 crystals, none a known magnet or with a U, 83 quadrupole couplings lay typically 10% from the measured ones, but small ones can be far off, and in four salts with nearly degenerate d orbitals Fe's Mössbauer splittings were mostly 1.6 to 3 times too large."}, "notes": ["The gradients are for atoms at rest. Vzz is the tensor's principal value of largest size. A coupling is the size of eQVzz/h, for the isotope's tabulated quadrupole moment Q (Stone, IAEA, INDC(NDS)-0833, 2021). A site's number counts its element's sites in the structure's order.", "The gradient at Ni is less sure than the known error says. In our repeats of gradients over 0.3 × 10²¹ V/m² that passed our other checks, our DFT code's and VASP's sizes differed by over a quarter at 17 of 48 sites of Ni and 12 of 44 of Ir, against 4% of all others.", "The gradients are those of the magnetic state, whose order, uneven filling of the orbitals or slight distortion can give a site a gradient or an asymmetry that the structure's symmetry forbids. Where it makes a site's atoms differ, the largest is given. An NQR line leaves out the hyperfine field of that order, which would split it.", "The remaining notes are on the crystal's structure and ground state.", "In our tests on oxides, the gap in r²SCAN with a U missed measured ones by 0.5 eV on average, and was about as often too wide as too narrow.", "r²SCAN+U can choose the wrong magnetic order, or give one to a crystal that really has none."], "caution": "Some of these results are doubtful; see the notes after them.", "values": {"sites": {"Li1": {"Vzz_1e21_V_per_m2": -0.193, "asymmetry": 0.61, "isotope": "7Li", "quadrupole_coupling_size_MHz": 0.187, "highest_NQR_line_MHz": 0.099}, "Li2": {"Vzz_1e21_V_per_m2": -0.2, "asymmetry": 0.5, "isotope": "7Li", "quadrupole_coupling_size_MHz": 0.197, "highest_NQR_line_MHz": 0.103}, "Li3": {"Vzz_1e21_V_per_m2": 0.113, "asymmetry": 0.72, "isotope": "7Li", "quadrupole_coupling_size_MHz": 0.109, "highest_NQR_line_MHz": 0.059}, "Li4": {"Vzz_1e21_V_per_m2": 0.104, "asymmetry": 0.79, "isotope": "7Li", "quadrupole_coupling_size_MHz": 0.101, "highest_NQR_line_MHz": 0.056}, "Ni": {"Vzz_1e21_V_per_m2": -4.59, "asymmetry": 0.78, "isotope": "61Ni", "quadrupole_coupling_size_MHz": 18.0, "highest_NQR_line_MHz": 9.86}, "Co": {"Vzz_1e21_V_per_m2": -9.52, "asymmetry": 0.52, "Vzz_axis": "at 86° to its shortest bond (to O)", "isotope": "59Co", "quadrupole_coupling_size_MHz": 96.7, "highest_NQR_line_MHz": 20.1}, "C1": {"Vzz_1e21_V_per_m2": 3.08, "asymmetry": 0.05}, "C2": {"Vzz_1e21_V_per_m2": 3.09, "asymmetry": 0.07}, "P1": {"Vzz_1e21_V_per_m2": 1.01, "asymmetry": 0.61}, "P2": {"Vzz_1e21_V_per_m2": -0.9, "asymmetry": 0.99}, "O1": {"Vzz_1e21_V_per_m2": 9.11, "asymmetry": 0.08, "isotope": "17O", "quadrupole_coupling_size_MHz": 5.64, "highest_NQR_line_MHz": 1.69}, "O2": {"Vzz_1e21_V_per_m2": 11.1, "asymmetry": 0.69, "isotope": "17O", "quadrupole_coupling_size_MHz": 6.84, "highest_NQR_line_MHz": 1.9}, "O3": {"Vzz_1e21_V_per_m2": 12.1, "asymmetry": 0.89, "isotope": "17O", "quadrupole_coupling_size_MHz": 7.47, "highest_NQR_line_MHz": 2.01}, "O4": {"Vzz_1e21_V_per_m2": 8.32, "asymmetry": 0.26, "isotope": "17O", "quadrupole_coupling_size_MHz": 5.15, "highest_NQR_line_MHz": 1.53}, "O5": {"Vzz_1e21_V_per_m2": 11.3, "asymmetry": 0.6, "isotope": "17O", "quadrupole_coupling_size_MHz": 6.97, "highest_NQR_line_MHz": 1.97}, "O6": {"Vzz_1e21_V_per_m2": 11.1, "asymmetry": 0.79, "isotope": "17O", "quadrupole_coupling_size_MHz": 6.85, "highest_NQR_line_MHz": 1.87}, "O7": {"Vzz_1e21_V_per_m2": 8.72, "asymmetry": 0.12, "isotope": "17O", "quadrupole_coupling_size_MHz": 5.4, "highest_NQR_line_MHz": 1.62}, "O8": {"Vzz_1e21_V_per_m2": 11.3, "asymmetry": 0.67, "isotope": "17O", "quadrupole_coupling_size_MHz": 7.0, "highest_NQR_line_MHz": 1.95}, "O9": {"Vzz_1e21_V_per_m2": 8.17, "asymmetry": 0.13, "isotope": "17O", "quadrupole_coupling_size_MHz": 5.06, "highest_NQR_line_MHz": 1.51}, "O10": {"Vzz_1e21_V_per_m2": 11.9, "asymmetry": 0.92, "isotope": "17O", "quadrupole_coupling_size_MHz": 7.37, "highest_NQR_line_MHz": 1.98}, "O11": {"Vzz_1e21_V_per_m2": 8.36, "asymmetry": 0.18, "isotope": "17O", "quadrupole_coupling_size_MHz": 5.17, "highest_NQR_line_MHz": 1.54}, "O12": {"Vzz_1e21_V_per_m2": 8.4, "asymmetry": 0.27, "isotope": "17O", "quadrupole_coupling_size_MHz": 5.2, "highest_NQR_line_MHz": 1.54}}}, "structure": {"cell": {"a": 4.912, "b": 6.348, "c": 8.355, "beta": 96}, "sites": [["Li", "1a", 0, 0, 0], ["Li", "1b", 0.4093, 0.5, 0.2077], ["Li", "2c", 0.4712, 0.2362, 0.8306], ["Li", "2c", 0.9408, 0.2658, 0.3776], ["Ni", "1a", 0.4152, 0, 0.4348], ["Co", "1b", 0.9912, 0.5, 0.7719], ["C", "1a", 0.5272, 0, 0.1457], ["C", "1b", 0.8804, 0.5, 0.0645], ["P", "1a", 0.9387, 0, 0.6914], ["P", "1b", 0.4759, 0.5, 0.5138], ["O", "1a", 0.0459, 0, 0.5268], ["O", "1a", 0.2761, 0, 0.1746], ["O", "1a", 0.5972, 0, 0.0019], ["O", "1a", 0.6215, 0, 0.667], ["O", "1a", 0.7108, 0, 0.2689], ["O", "1b", 0.1309, 0.5, 0.0356], ["O", "1b", 0.372, 0.5, 0.6793], ["O", "1b", 0.6955, 0.5, 0.9418], ["O", "1b", 0.7932, 0.5, 0.536], ["O", "1b", 0.8108, 0.5, 0.2082], ["O", "2c", 0.0431, 0.1875, 0.7988], ["O", "2c", 0.3692, 0.3117, 0.4081]], "relaxed_in": "r²SCAN+U (U = 2.4 eV on Ni and 2.3 eV on Co)", "starting_structure": "a calculated one from the Materials Project"}, "ground_state": {"method": "r²SCAN+U", "program": "our DFT code", "energy_above_hull_meV_per_atom": 52, "magnetic_order": "antiferromagnetic"}, "notes_on_the_results": {"notes": ["By Löwdin's projections, Co's d orbitals hold 7.23 electrons, and dxy + dx²−y² − (dxz + dyz)/2 − dz² is −0.36, with z along the axis of Vzz. These counts move charge from anions to cations, so they compare only between sites with like neighbours, and to about 0.03 electron. A positive imbalance makes Vzz more positive, but uneven p orbitals, which aren't counted, often outweigh it.", "Where the asymmetry is near 1, Vzz's sign and axis say little.", "The remaining notes are on the crystal's structure and ground state.", "The electrons with a U may settle in several states, and this is the lowest that a search found in this cell."]}, "run_times": {"this_property": ["Our DFT code, r²SCAN+U single point with electric field gradients (52 atoms, 90 k-points, spin-polarised): 7.1 min on 16 vCPUs (Intel Xeon).", "Our DFT code, r²SCAN+U single point (52 atoms, 90 k-points, spin-polarised): 6.8 min on 16 vCPUs (Intel Xeon).", "Together these used 3.7 vCPU-hours."]}}